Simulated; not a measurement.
{"formula": "LiB3O5", "space_group": "Pna2_1", "property": "Seebeck coefficient against doping and temperature", "of": {"carriers": "holes"}, "method": {"name": "Boltzmann equation at a constant relaxation time, on r²SCAN's bands with spin–orbit coupling", "program": "The DFT code and BoltzTraP2 26.3.1", "known_error": "In our only tests with gaps over 1 eV in r²SCAN, on three oxides and TiCoSb, whose gaps reach 2.2 eV, it fell short of all 14 measured coefficients, typically by a third. Our checks add no k-points between the lines that a note describes, so a value can occasionally be off by several times what they show, above all where many bands cross near an edge, as in a supercell."}, "notes": ["Each mass is that of one parabolic band with as many holes and the same conductivity or Seebeck coefficient.", "The values without an axis are for grains of all orientations side by side.", "While one sign of carrier conducts, the coefficient depends on how the relaxation time changes with energy, and not on its length. The second set of values has scattering in proportion to the density of states, which in doped crystals missed measurements by more, nearly always falling short, and sometimes had the wrong sign.", "Doping only moves the Fermi level in the static crystal's bands, which is crude at 10²¹ per cm³. Phonon drag and polarons are left out, and whether the crystal can be so doped or so heated isn't calculated.", "The remaining notes are on the crystal's structure and ground state.", "The gap in r²SCAN is typically 20 to 30% too narrow, by our tests."], "caution": "Some of these results are doubtful; see the notes after them.", "structure": {"cell": {"a": 8.383, "b": 7.346, "c": 5.188}, "sites": [["Li", "4a", 0.0826, 0.0685, 0], ["B", "4a", 0.0093, 0.6647, 0.1368], ["B", "4a", 0.1575, 0.7486, 0.7591], ["B", "4a", 0.195, 0.4422, 0.9407], ["O", "4a", 0.0589, 0.7986, 0.963], ["O", "4a", 0.0854, 0.5033, 0.1412], ["O", "4a", 0.1164, 0.2941, 0.7934], ["O", "4a", 0.1601, 0.8733, 0.5637], ["O", "4a", 0.2405, 0.5901, 0.7596]], "relaxed_in": "r²SCAN", "starting_structure": "a measured one from the Crystallography Open Database"}, "values": {"net_doping_per_cm3": [1e+18, 1e+19, 1e+20, 1e+21], "seebeck_coefficient_microvolt_per_K": {"300 K": [704, 506, 309, 126], "600 K": [772, 574, 376, 180], "900 K": [803, 604, 406, 208]}, "seebeck_coefficient_with_scattering_by_density_of_states_microvolt_per_K": {"300 K": [658, 460, 264, 87], "600 K": [734, 535, 338, 145], "900 K": [772, 574, 376, 179]}, "seebeck_coefficient_by_axis_microvolt_per_K": {"a": {"300 K": [695, 497, 300, 112], "600 K": [754, 556, 357, 160], "900 K": [790, 592, 393, 195]}, "b": {"300 K": [721, 523, 326, 140], "600 K": [785, 587, 388, 191], "900 K": [812, 614, 415, 215]}, "c": {"300 K": [706, 508, 311, 132], "600 K": [780, 582, 384, 189], "900 K": [808, 610, 411, 212]}}, "conductivity_over_relaxation_time_1e18_per_ohm_m_s": {"300 K": [0.0054, 0.054, 0.53, 4.9], "600 K": [0.0042, 0.042, 0.42, 3.8], "900 K": [0.0032, 0.032, 0.32, 3.0]}, "conductivity_over_relaxation_time_by_axis_1e18_per_ohm_m_s": {"a": {"300 K": [0.0062, 0.062, 0.61, 5.4], "600 K": [0.0043, 0.043, 0.43, 3.7], "900 K": [0.0031, 0.031, 0.3, 2.7]}, "b": {"300 K": [0.0024, 0.024, 0.24, 2.4], "600 K": [0.0021, 0.021, 0.21, 2.0], "900 K": [0.0017, 0.017, 0.17, 1.6]}, "c": {"300 K": [0.0076, 0.075, 0.75, 6.9], "600 K": [0.0062, 0.062, 0.61, 5.7], "900 K": [0.0049, 0.049, 0.49, 4.6]}}, "fermi_level_below_the_valence_band_top_eV": {"300 K": [-0.15, -0.09, -0.03, 0.05], "600 K": [-0.36, -0.24, -0.12, 0.02], "900 K": [-0.59, -0.41, -0.23, -0.04]}, "conductivity_mass_in_electron_masses": {"300 K": [5.2, 5.2, 5.3, 5.8], "600 K": [6.7, 6.7, 6.8, 7.4], "900 K": [8.7, 8.7, 8.8, 9.5]}, "seebeck_mass_in_electron_masses": {"300 K": [5.1, 5.1, 5.1, 4.8], "600 K": [4.3, 4.3, 4.3, 4.0], "900 K": [3.7, 3.7, 3.6, 3.4]}, "highest_power_factor_over_relaxation_time_1e10_W_per_m_K2_s": {"300 K": 8.2, "600 K": 12, "900 K": 13}, "doping_at_that_power_factor_per_cm3": {"300 K": 6e+20, "600 K": 9e+20, "900 K": 1e+21}, "seebeck_coefficient_at_that_power_factor_microvolt_per_K": {"300 K": 160, "600 K": 186, "900 K": 208}, "gap_of_these_bands_eV": 7.17}, "ground_state": {"method": "r²SCAN", "program": "dft", "energy_above_hull_meV_per_atom": 0, "magnetic_order": "none"}, "notes_on_the_results": {"notes": ["The holes are so heavy that they may hop rather than move in bands, which the calculation assumes.", "The bands have a gap of 7.17 eV, against a gap of 7.17 eV without spin–orbit coupling.", "Within 0.3 eV of their top, the valence bands have maxima at Γ (one valley), at the zone-boundary point k = (0, 0.5, 0) (one valley, 0.07 eV lower) and at a point near k = (0.27, 0, 0) (2 valleys, 0.29 eV lower). Here k is in the reciprocal axes of the conventional cell. Valleys with a barrier of under 15 meV between them count as one. Where two bands cross, the interpolation can make the crossing look like a valley.", "The sums count the calculated bands' states within 1.2 eV of the band edges, with BoltzTraP2's limit on the Fermi function's argument (fd._FD_XMAX) set to 60. For the second set, our script finds the mean squared velocity at each energy in bins of 0.005 meV, on up to eight randomly shifted k-meshes.", "BoltzTraP2 interpolated the bands from 342 k-points that symmetry leaves distinct, and misses further points near the edges by about 1 meV. The crystal's lattice planes lie up to 8.4 Å apart, so each k-point near a band edge was put on a line of 12 across the zone, at right angles to those planes. As a check, the sums were repeated with lines of half as many, and with a Fourier series that is smoother from one line to the next, each time with other random shifts. That changes the given tables of Seebeck coefficients and conductivities by 3% or less, with a coefficient's size taken as at least 86 μV/K and at most 500.", "The highest power factor is sought among the dopings of 10¹⁷ to 10²¹ per cm³ that give the coefficient the carriers' own sign, and leave the Fermi level within 0.5 eV of the gap. At 900 K it is still rising at one of those limits."]}, "run_times": {"this_property": ["r²SCAN+SOC single point with band energies, 3 runs (36 atoms, 45 k-points): from 17 s (bands at 4 k-points) to 1.9 min (bands at 92 k-points) on 16 vCPUs (Intel Xeon), summing to 3.1 min.", "r²SCAN+SOC single point with band energies, 2 runs (36 atoms, 45 k-points, bands at 127 k-points): 3.0 to 3.5 min each on 16 vCPUs (Intel Xeon).", "BoltzTraP2, band interpolation and Boltzmann transport, 3 runs (36 atoms, 40 bands): from 81 s (342 irreducible k-points) to 98 s (185 irreducible k-points) on 4 vCPUs (Intel Xeon), summing to 4.4 min.", "BoltzTraP2, band interpolation and search for valleys (36 atoms, 40 bands, 94 irreducible k-points): 3 s on 4 vCPUs (AMD EPYC).", "Together these used 2.9 vCPU-hours."]}}